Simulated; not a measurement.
{"formula": "MoFe4Ir", "space_group": "F-43m", "property": "electric field gradients and quadrupole couplings", "method": {"name": "r²SCAN", "program": "dft", "known_error": "In our tests on 74 crystals, none a known magnet or with a U, 83 quadrupole couplings lay typically 10% from the measured ones, but small ones can be far off, and in four salts with nearly degenerate d orbitals Fe's Mössbauer splittings were mostly 1.6 to 3 times too large."}, "notes": ["The gradients are for atoms at rest. Vzz is the tensor's principal value of largest size.", "Spin–orbit coupling is left out, which can move the gradients at and beside Ir. In our tests it moved some heavy elements' by next to nothing, and Bi's in Bi₂Se₃ by over half.", "The gradients are those of the magnetic state, whose order, uneven filling of the orbitals or slight distortion can give a site a gradient or an asymmetry that the structure's symmetry forbids. Where it makes a site's atoms differ, the largest is given.", "The remaining notes are on the crystal's structure and ground state.", "r²SCAN puts the magnetic metals Cr, Fe and Co too low in energy beside many of their compounds, so one that has been made can seem unstable, most of all where that element is among its competing phases.", "r²SCAN can give a metal moments that are too large, or that the real one lacks, and can choose the wrong order."], "structure": {"cell": {"a": 6.703}, "sites": [["Mo", "4a", 0, 0, 0], ["Fe", "16e", 0.6253, 0.6253, 0.6253], ["Ir", "4c", 0.25, 0.25, 0.25]], "relaxed_in": "r²SCAN", "starting_structure": "a calculated one from the Alexandria database"}, "values": {"sites": {"Mo": {"Vzz_1e21_V_per_m2": 0.0}, "Fe": {"Vzz_1e21_V_per_m2": -5.1, "asymmetry": 0.0, "Vzz_axis": "along ⟨111⟩"}, "Ir": {"Vzz_1e21_V_per_m2": 0.0}}}, "ground_state": {"method": "r²SCAN", "program": "dft", "energy_above_hull_meV_per_atom": 147, "magnetic_order": "ferrimagnetic"}, "notes_on_the_results": {"notes": ["Among the atoms of Fe, Vzz lies along 4 different directions.", "By Löwdin's projections, Fe's d orbitals hold 6.76 electrons, and dxy + dx²−y² − (dxz + dyz)/2 − dz² is −0.13, with z along the axis of Vzz. These counts move charge from anions to cations, so they compare only between sites with like neighbours, and to about 0.03 electron. A positive imbalance makes Vzz more positive, but uneven p orbitals, which aren't counted, often outweigh it."]}, "run_times": {"this_property": ["r²SCAN single point with electric field gradients, 2 runs (6 atoms, spin-polarised): 73 s (14×14×14 k-mesh) and 2.1 min (17×17×17 k-mesh) on 4 vCPUs (AMD EPYC).", "r²SCAN single point (6 atoms, 11×11×11 k-mesh, spin-polarised): 50 s on 4 vCPUs (AMD EPYC).", "Together these used 17 vCPU-minutes."]}}